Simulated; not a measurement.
{"step": "Cu(P(CH3)3)(acac)* → Cu(acac)* + P(CH3)3*", "covered_by": "H*, 30 in the cell, or 16.4 a nm²", "abbreviations": {"acac": "acetylacetonate, C5H7O2"}, "face": "θ-CuAl₂(001)", "about": "Part of a network of reactions for the thermal atomic layer deposition of CuAl2 on itself. The slab was cut from the crystal at rev-vdW-DF2's lattice (a = 6.044, c = 4.870 Å), and is 7.1 Å thick, with its lowest 55% of atoms held and Al outermost. In rev-vdW-DF2 it had the lowest surface energy of 29 endings of 9 low-index faces that aren't polar, each in its smallest cell, at chemical potentials midway between those of the film's equilibria with its two neighbouring solids. In rev-vdW-DF2's tests of this slab with Cl, CO and an adatom, a finer k-mesh than the energies' moved an energy of adsorption by up to 0.07 eV (5.8%), a wider cell (where the site was the same) by 0.02 eV (1.8%), and more held layers by 0.10 eV (8.0%), where the percentages are of those energies' mean size. The film is taken to be this form of the crystal, though it may grow in another, or be amorphous.", "method": "Plane-wave PAW DFT in our DFT code. rev-vdW-DF2 made the structures and vibrations, from starts that learned potentials proposed, and r²SCAN+rVV10, optB88-vdW and RPBE are single points on those structures. optB88-vdW is close kin to rev-vdW-DF2, so their agreement shows little. RPBE has no dispersion, so it binds large fragments too weakly, to the slab and to each other. A star marks what is adsorbed. Energies are electronic, with no zero-point energy unless they say so. PET-MAD ran with D3 dispersion. The slab is Al80Cu30, with its lowest 60 atoms held, in a cell of 1.83 nm² by 25 Å, with a dipole correction. Its k-mesh is 2×2 shifted for structures and 3×3 for energies, which are extrapolated from a Gaussian smearing of 0.2 eV. Each energy had a search for lower electronic states. rev-vdW-DF2's also tested for a magnet, and the other methods have spin only where it found one. In a bond or a structure the slab's atoms are marked (s) and the layer's (l), and z is from the slab's highest atom under the layer alone. Atoms count as bonded within 1.22 times the sum of their covalent radii plus 0.1 Å, and hollows of different stacking aren't told apart. Wavenumbers are with the slab held still, so by the reduced mass the stretch of a bond to one of its atoms is too low, by up to about half where that atom is much the lighter. The layer is held still too, so the stretch of a heavy atom's bond to one of its light atoms can be several times too low. The layer's copies are spectators, and whatever the equation names is added to them. Every structure has that same count, which stay whole on the slab but are arranged anew, and its energy is taken against the layer alone, as its own search arranged it, which needn't be the lowest way. What is added can squeeze the spectators into the rest of a small cell, which can cost more than on a wide face at this coverage. Only a metal atom that is added, bare or in a complex, may bond to spectators, and not if one of its ligands is their like. Any other bond to one counts as another species, and so as another step. Whether such a layer would form, or last at a process's temperature, isn't tested here. Each reactant and product is at its lowest found, in a cell of its own with the whole layer. But Cu(P(CH3)3)(acac)* was sought by landing the free molecule, so a lower form may lie behind a barrier. A path may pass through such a form, and the values still count from the given one.", "the_layer_alone_in_rev-vdW-DF2": {"copies_by_their_bonds": {"H to 1 Al": 14, "H to 2 Al": 14, "H to 1 Al and 1 Cu": 2}, "copies_under_a_slab_atom": 4, "it_rebuilds_the_face": "It moves atoms of the slab by up to about 1.4 Å."}, "search": "The learned potential PET-MAD began 18 scans and 40 guesses with the bonds half made, tried tops in 80 further arrangements of the spectators, and refined the lowest. A further search put DFT's top on the clean face among the spectators. Another search began from a low pose of Cu(P(CH3)3)(acac)* that DFT had relaxed, and DFT also tried pulling that apart. DFT tried only the lowest few paths, and a lower one may exist. Moves between sites, of the spectators too, are taken to be faster than the step.", "known_errors": ["Against 15 barriers of small molecules on Ru, Rh, Ir and NiAl, derived from measurements (three are those of functionals that match molecular beams, one of them RPBE), the mean absolute error was 0.41 eV (46% of the mean size) in rev-vdW-DF2, 0.50 (55%) in r²SCAN+rVV10, 0.35 (39%) in optB88-vdW and 0.16 (18%) in RPBE. On average rev-vdW-DF2 put the 7 from the gas 0.56 eV (77%) too low, the 5 splittings on the surface 0.29 eV (31%) too low and the 3 recombinations 0.28 eV (22%) too high. In rev-vdW-DF2, 29 differences between them of over 0.2 eV (0.87 on average) were 58% off, and 86% had the right sign. So rev-vdW-DF2 missed our pass mark (0.2 eV and 25%, with differences under 50% off and 85% right in sign). RPBE met it. Trends between faces are barely tested. No measured case had a halogen, a precursor or a large ligand, or was on Mo or a silicide.", "In all 26 whole reactions that were checked against tabulated enthalpies (of metal halides, carbonyls and RuO₄), all four methods put the way from the gaseous precursor to the film too far uphill, by a mean 1.6 to 1.9 eV a molecule (47% to 57% of the mean size). Their spread doesn't show this error, and how it's shared among the steps is unknown.", "That check is of clean faces. Among spectators only two values were checked, water's binding among O on Ru and CO's barrier to burning among O on Rh (with 0.44 of a layer, against the measured 0.5), and the mean absolute error was 0.18 eV (20% of the mean size) in rev-vdW-DF2, 0.33 (37%) in r²SCAN+rVV10, 0.18 (21%) in optB88-vdW and 0.27 (30%) in RPBE. These are too few for a pass.", "A lower arrangement may exist. A fragment that is no step's reactant has seldom had such a start.", "Of 161 random states and tops on covered faces, a search twice as long from another seed found one lower by over 0.1 eV for 29 (18%), by 1.12 eV at most, and only a higher one for 25. It found one for 1 of the 2 that had none.", "In 14 random cases with no spin in the narrower cells, VASP's r²SCAN+rVV10 gave the saddles' heights over their two ends within 0.008 eV of this program's on average (1.0% of their mean size), and 0.04 eV at worst."], "outcome": "The top is a saddle that was converged on DFT's forces, with a negative curvature along its mode. DFT relaxations from its two sides gave the structures before and after it. Those could stop at 0.05 eV/Å, so either may be a shelf and no true minimum.", "top_above_the_reactants_eV": {"covered": {"rev-vdW-DF2": 0.87, "r²SCAN+rVV10": 1.05, "optB88-vdW": 0.81, "RPBE": 1.08, "range": "0.27 eV, 28% of their mean size (0.24 eV without RPBE)"}, "clean": {"rev-vdW-DF2": 0.67, "r²SCAN+rVV10": 0.85, "optB88-vdW": 0.61, "RPBE": 0.79}}, "top_above_the_free_molecule_eV": {"covered": {"rev-vdW-DF2": -1.18, "r²SCAN+rVV10": -1.76, "optB88-vdW": -1.32, "RPBE": 1.81, "range": "3.57 eV, 235% of their mean size (0.58 eV without RPBE)", "signs": "differ, but only by RPBE's"}, "clean": {"rev-vdW-DF2": -3.05, "r²SCAN+rVV10": -3.12, "optB88-vdW": -3.38, "RPBE": -0.97}}, "rise_of_the_top_from_the_clean_face_eV": {"rev-vdW-DF2": 1.87, "r²SCAN+rVV10": 1.36, "optB88-vdW": 2.06, "RPBE": 2.78, "range": "1.42 eV, 70% of their mean size (0.70 eV without RPBE)", "signs": "agree"}, "entrance": "PET-MAD pressed the molecule through the layer onto the slab and lifted it off in several ways, and DFT relaxed only the highest point of the lowest one or two, with the height of its centre held and springs that keep its bonds from stretching far, which can raise it. A point whose layer then moved by over 0.8 Å is passed over, so the easiest way in may be lower. It lay 3.6 Å from the slab, and at -0.68 eV against the free molecule in rev-vdW-DF2. So no clear barrier over the gas was seen, but the potential may hide one further in.", "rates": {"about": "By transition-state theory, at kT/h over the highest in free energy of the top and the two sides, with no tunnelling, diffusion or count of equivalent paths. Where two fragments meet, a constant is per site, and is to be multiplied by both coverages. The adsorbate's atoms vibrate harmonically on a rigid slab, with imaginary modes and those under 50 cm⁻¹ raised to that, which understates the entropy of what is loosely bound. They leave out the layer's own vibrations and the entropy of its arrangements. The products apart have no energy here, so no rise to them is counted.", "°C": [200, 300, 400], "forward": {"rev-vdW-DF2_zero_point_change_to_the_top_eV": 0.0, "rev-vdW-DF2_prefactor_over_the_top_at_300_°C_per_s": "1.2e+12", "log10_rate_constant_per_s": {"rev-vdW-DF2": [2.9, 4.5, 5.6], "r²SCAN+rVV10": [0.9, 2.9, 4.2], "optB88-vdW": [3.5, 5.0, 6.1], "RPBE": [0.6, 2.6, 4.0], "range": [2.9, 2.4, 2.1], "range_without_RPBE": [2.6, 2.1, 1.9]}}, "from_the_gas": {"about": "Of an ideal gas that is trapped at every collision, and then either leaves or takes this step, on 15 sites a nm². It assumes a free way to where the path begins, which may be a ready hole in the layer, so the real chance may be orders of magnitude lower.", "collisions_per_site_and_s_at_10_Pa": [5200.0, 4700.0, 4400.0], "log10_chance_per_collision_if_the_way_in_is_free": {"rev-vdW-DF2": [0.0, -0.1, -1.1], "r²SCAN+rVV10": [0.0, 0.0, 0.0], "optB88-vdW": [0.0, 0.0, -0.3], "RPBE": [-29.4, -25.9, -23.4], "range": [29.4, 25.9, 23.4], "range_without_RPBE": [0.0, 0.1, 1.1]}}}, "in_rev-vdW-DF2": {"apart": {"Cu(P(CH3)3)(acac)*": "Cu to 4 Al and 1 Cu; C to 1 Al; O to 2 Al; O to 1 Al; Cu to a spectator's H"}, "along_the_path": {"before": {"eV_against_the_top_on_the_structures_mesh": -0.87, "parting_Cu1–P20_Å": 2.24, "bonded": "Cu to 3 Al and 1 Cu; C to 1 Al; O to 2 Al (×2); Cu to a spectator's H"}, "top": {"eV_against_the_top_on_the_structures_mesh": 0.0, "parting_Cu1–P20_Å": 3.11, "bonded": "Cu to 4 Al and 1 Cu; C to 1 Al; O to 2 Al (×2); P to 1 Al; Cu to a spectator's H"}, "after": {"eV_against_the_top_on_the_structures_mesh": -0.01, "parting_Cu1–P20_Å": 3.35, "bonded": "Cu to 4 Al and 1 Cu; C to 1 Al; O to 2 Al (×2); P to 1 Al; Cu to a spectator's H"}}, "at_the_top": {"bonds_to_the_slab_Å": {"Cu1–Al(s)": [2.38, 2.48, 2.52, 2.93], "Cu1–Cu(s)": [2.43], "C6–Al(s)": [2.06], "O7–Al(s)": [1.87, 1.88], "O15–Al(s)": [1.9, 2.09], "P20–Al(s)": [2.72]}, "own_bonds_Å": {"C2–C6": 1.52, "C6–O7": 1.53, "C6–C8": 1.48, "C8–C10": 1.34, "C10–C11": 1.49, "C10–O15": 1.4, "C16–P20": 1.84, "P20–C21": 1.83, "P20–C25": 1.84}, "bader_charge_e": -2.81, "bader_charges_e": {"Cu1": -0.4, "C2": 0.02, "C6": -0.2, "O7": -1.42, "C8": -0.02, "C10": 0.4, "C11": 0.02, "O15": -1.41, "C16": -0.52, "P20": 1.3, "C21": -0.54, "C25": -0.51}, "work_function_eV": {"the_layer_alone": 5.38, "with_it": 3.82}, "wavenumbers_cm-1": "40 80 88 95 108 118 133 139 151 170 175 182 190 198 201 211 228 239 247 251 257 268 277 308 330 338 418 460 519 534 583 642 654 690 698 715 771 814 820 830 873 921 928 934 937 989 1009 1011 1067 1143 1175 1257 1264 1285 1287 1360 1361 1386 1398 1401 1405 1412 1414 1419 1428 1434 1435 1666 2908 2932 2939 2945 2953 2978 2995 3016 3027 3030 3031 3036 3048 3052 3066 3071", "to_the_nearest_spectators_Å": ["Cu1–H(l) 1.61", "H23–H(l) 2.00", "H13–H(l) 2.01"], "structure_Å": "Cu1 0.00 0.00 0.33; C2 -2.39 5.34 1.95; H3 -3.26 5.74 1.41; H4 -2.76 4.71 2.77; H5 -1.86 6.20 2.38; C6 -1.44 4.55 1.07; O7 -2.28 3.43 0.44; C8 -0.32 4.04 1.89; H9 -0.10 4.61 2.79; C10 0.48 3.00 1.60; C11 1.61 2.51 2.43; H12 1.58 1.41 2.53; H13 2.58 2.76 1.97; H14 1.59 2.97 3.43; O15 0.20 2.28 0.43; C16 -3.88 1.59 2.75; H17 -4.67 1.33 2.04; H18 -4.17 1.26 3.76; H19 -3.74 2.68 2.75; P20 -2.30 0.80 2.27; C21 -2.56 -0.98 2.64; H22 -2.90 -1.07 3.69; H23 -3.32 -1.42 1.98; H24 -1.62 -1.52 2.51; C25 -1.24 1.25 3.71; H26 -0.27 0.74 3.64; H27 -1.09 2.33 3.76; H28 -1.75 0.90 4.62; Cu(s) -0.04 0.44 -2.05; Al(s) -1.72 1.76 -0.20; Al(s) 1.34 2.18 -1.09; Al(s) -1.47 -1.33 -1.16; Al(s) 1.82 -0.92 -0.90; Al(s) -0.77 5.40 -0.68; Al(s) -3.60 3.95 -0.80; H(l) 1.43 -0.50 0.87; H(l) -3.91 -2.93 0.81; H(l) 3.49 3.60 0.38"}}, "notes": ["On the clean face, the Cu–P distance is already 3.07 Å in the minimum before the saddle, which is past what counts as a bond.", "In RPBE the reactant lies above the free molecule at this structure, so barriers and rates from that state mean little there."], "doubts": ["Some of these results are doubtful; see the notes after them."], "notes_on_the_results": {"doubts": ["Cu(P(CH3)3)(acac)*, with the layer, moves an atom of the slab by about 1.7 Å, so it doesn't simply lie on the face as that was cut.", "Cu(P(CH3)3)(acac)* is 0.26 eV higher in rev-vdW-DF2 in the lowest pose found with no bond past the usual limit.", "In rev-vdW-DF2 1 of 6 starts of Cu(P(CH3)3)(acac)* didn't stay as they were. The lowest of those became Cu(P(CH3)3)* + acac*, 0.14 eV above the given state, which may be short-lived.", "On PET-MAD 27 of 112 starts of Cu(P(CH3)3)(acac)* broke up, so it may split where it reaches the slab, as most of those starts put it in a ready hole in the layer. Its state is only the lowest that stayed whole.", "On a rigid slab the saddle has no imaginary mode, so its lowest one is left out of the rates.", "The top, with the layer, moves an atom of the slab by about 1.71 Å, so it doesn't simply lie on the face as that was cut."]}, "run_times": ["a search for a fragment's layers with the learned potential PET-MAD (153 atoms): 3,264 s on 16 vCPUs (AMD EPYC).", "anneals by molecular dynamics, and relaxations with a learned potential, and not DFT (140 atoms): 100 s on one shared H100.", "relaxations with a learned potential, and not DFT (140 atoms): 2 s on one shared H100.", "rev-vdW-DF2 relaxation of a slab in our DFT code, 5 runs (140 atoms): 81 to 256 s each on 16 vCPUs (AMD EPYC, Intel Xeon).", "rev-vdW-DF2 single point on a slab in our DFT code, with a search for lower electronic states, 4 runs (140 to 168 atoms): 32 to 456 s each on 16 vCPUs (AMD EPYC, Intel Xeon).", "a search for a fragment's poses with the learned potential PET-MAD (138 atoms): 2,880 s on 16 vCPUs (AMD EPYC).", "a search for a step's saddles with the learned potential PET-MAD, 4 runs (138 to 168 atoms): 1,497 to 4,281 s each on 16 vCPUs (AMD EPYC, Intel Xeon).", "a search for a fragment's poses among spectators with the learned potential PET-MAD (168 atoms): 4,765 s on 16 vCPUs (AMD EPYC).", "rev-vdW-DF2 search for a saddle and its ends in our DFT code, with the learned potential PET-MAD choosing the steps, 4 runs (168 atoms): 704 to 9,478 s each on 16 vCPUs (AMD EPYC, Intel Xeon).", "r²SCAN+rVV10 single point on a slab in our DFT code, with a search for lower electronic states, 2 runs (140 to 168 atoms): 163 to 409 s each on 16 vCPUs (AMD EPYC, Intel Xeon).", "optB88-vdW single point on a slab in our DFT code, with a search for lower electronic states, 2 runs (140 to 168 atoms): 116 to 181 s each on 16 vCPUs (Intel Xeon).", "RPBE single point on a slab in our DFT code, with a search for lower electronic states, 2 runs (140 to 168 atoms): 58 to 142 s each on 16 vCPUs (AMD EPYC, Intel Xeon).", "rev-vdW-DF2 force constants of an adsorbate by finite differences in our DFT code, 5 runs (168 atoms): 991 to 2,733 s each on 16 vCPUs (Intel Xeon)."]}